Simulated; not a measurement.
{"formula": "Y2Ti2O7", "space_group": "Cmc2_1", "property": "Seebeck coefficient against doping and temperature", "of": {"carriers": "holes"}, "method": {"name": "Boltzmann equation at a constant relaxation time, on HSE06's bands with spin–orbit coupling, as our own script fitted them to its levels and r²SCAN's", "program": "The DFT code and BoltzTraP2 26.3.1", "known_error": "In our only tests with gaps over 1 eV in r²SCAN, on three oxides and TiCoSb, whose gaps reach 2.2 eV, it fell short of all 14 measured coefficients, typically by a third. Our checks add no k-points between the lines that a note describes, so a value can occasionally be off by several times what they show, above all where many bands cross near an edge, as in a supercell."}, "notes": ["Each mass is that of one parabolic band with as many holes and the same conductivity or Seebeck coefficient.", "The values without an axis are for grains of all orientations side by side.", "While one sign of carrier conducts, the coefficient depends on how the relaxation time changes with energy, and not on its length. The second set of values has scattering in proportion to the density of states, which in doped crystals missed measurements by more, nearly always falling short, and sometimes had the wrong sign.", "Doping only moves the Fermi level in the static crystal's bands, which is crude at 10²¹ per cm³. Phonon drag and polarons are left out, and whether the crystal can be so doped or so heated isn't calculated.", "The remaining notes are on the crystal's structure and ground state.", "In a wide-gap oxide of Ti, V, Nb, Ta, Mo or W, the gap in r²SCAN is typically 0 to 15% below the measured edge of absorption, by our tests."], "caution": "Some of these results are doubtful; see the notes after them.", "structure": {"cell": {"a": 3.704, "b": 25.003, "c": 5.611}, "sites": [["Y", "4a", 0, 0.0472, 0], ["Y", "4a", 0, 0.206, 0.4433], ["Ti", "4a", 0, 0.3377, 0.5011], ["Ti", "4a", 0, 0.4338, 0.0271], ["O", "4a", 0, 0.046, 0.5845], ["O", "4a", 0, 0.1476, 0.0683], ["O", "4a", 0, 0.2771, 0.707], ["O", "4a", 0, 0.2982, 0.235], ["O", "4a", 0, 0.3711, 0.8945], ["O", "4a", 0, 0.4113, 0.3652], ["O", "4a", 0, 0.4789, 0.7551]], "relaxed_in": "r²SCAN", "starting_structure": "a guess, made by putting other elements into another crystal's structure, and relaxing or resizing it with learned potentials"}, "values": {"net_doping_per_cm3": [1e+18, 1e+19, 1e+20, 1e+21], "seebeck_coefficient_microvolt_per_K": {"300 K": [751, 553, 356, 174], "600 K": [825, 626, 428, 231], "900 K": [860, 661, 463, 265]}, "seebeck_coefficient_with_scattering_by_density_of_states_microvolt_per_K": {"300 K": [691, 493, 296, 114], "600 K": [791, 593, 395, 203], "900 K": [843, 645, 447, 252]}, "seebeck_coefficient_by_axis_microvolt_per_K": {"a": {"300 K": [731, 533, 335, 147], "600 K": [799, 601, 402, 205], "900 K": [841, 642, 444, 247]}, "b": {"300 K": [794, 596, 400, 223], "600 K": [859, 660, 462, 263], "900 K": [881, 682, 484, 284]}, "c": {"300 K": [750, 551, 355, 170], "600 K": [820, 621, 423, 226], "900 K": [854, 656, 457, 259]}}, "conductivity_over_relaxation_time_1e18_per_ohm_m_s": {"300 K": [0.0049, 0.049, 0.48, 4.1], "600 K": [0.0029, 0.029, 0.29, 2.7], "900 K": [0.0022, 0.022, 0.21, 2.0]}, "conductivity_over_relaxation_time_by_axis_1e18_per_ohm_m_s": {"a": {"300 K": [0.0077, 0.076, 0.75, 6.0], "600 K": [0.0037, 0.037, 0.37, 3.3], "900 K": [0.0025, 0.025, 0.25, 2.3]}, "b": {"300 K": [0.0036, 0.036, 0.36, 3.4], "600 K": [0.0031, 0.031, 0.31, 3.0], "900 K": [0.0026, 0.026, 0.26, 2.5]}, "c": {"300 K": [0.0033, 0.033, 0.33, 2.8], "600 K": [0.0019, 0.019, 0.19, 1.8], "900 K": [0.0014, 0.014, 0.14, 1.3]}}, "fermi_level_below_the_valence_band_top_eV": {"300 K": [-0.17, -0.11, -0.05, 0.02], "600 K": [-0.4, -0.28, -0.16, -0.04], "900 K": [-0.65, -0.47, -0.29, -0.11]}, "conductivity_mass_in_electron_masses": {"300 K": [5.8, 5.8, 5.9, 6.9], "600 K": [9.7, 9.7, 9.7, 10], "900 K": [13, 13, 13, 14]}, "seebeck_mass_in_electron_masses": {"300 K": [7.3, 7.3, 7.4, 7.6], "600 K": [6.5, 6.5, 6.5, 6.3], "900 K": [5.7, 5.7, 5.7, 5.5]}, "highest_power_factor_over_relaxation_time_1e10_W_per_m_K2_s": {"300 K": 12, "600 K": 14, "900 K": 14}, "doping_at_that_power_factor_per_cm3": {"300 K": 1e+21, "600 K": 1e+21, "900 K": 1e+21}, "seebeck_coefficient_at_that_power_factor_microvolt_per_K": {"300 K": 174, "600 K": 231, "900 K": 265}, "gap_of_these_bands_eV": 4.97}, "ground_state": {"method": "r²SCAN", "program": "dft", "energy_above_hull_meV_per_atom": 61, "magnetic_order": "none"}, "notes_on_the_results": {"notes": ["The holes are so heavy that they may hop rather than move in bands, which the calculation assumes.", "The bands are r²SCAN's, corrected by a fit to HSE06's own levels at 42 k-points. Near the edges the fit misses a point that is left out of it by about 5 meV, on average.", "The bands have a gap of 4.97 eV, against a gap of 3.74 eV in r²SCAN with spin–orbit coupling.", "The sums count the calculated bands' states within 1.2 eV of the band edges, with BoltzTraP2's limit on the Fermi function's argument (fd._FD_XMAX) set to 60. For the second set, our script finds the mean squared velocity at each energy in bins of 0.005 meV, on up to eight randomly shifted k-meshes.", "BoltzTraP2 interpolated the bands from 413 k-points that symmetry leaves distinct, and misses further points near the edges by about 1 meV. The crystal's lattice planes lie up to 12.5 Å apart, so each k-point near a band edge was put on a line of 16 across the zone, at right angles to those planes. As a check, the sums were repeated with lines of half as many, and with a Fourier series that is smoother from one line to the next, each time with other random shifts. That changes the given tables of Seebeck coefficients and conductivities by 4% or less, with a coefficient's size taken as at least 86 μV/K and at most 500.", "The highest power factor is sought among the dopings of 10¹⁷ to 10²¹ per cm³ that give the coefficient the carriers' own sign, and leave the Fermi level within 0.5 eV of the gap. At 300, 600 and 900 K it is still rising at one of those limits.", "The remaining notes are on the crystal's structure and ground state.", "The crystal lies 61 meV per atom above another structure of this formula, one built by analogy with a form of Nd₂Ti₂O₇, in space group P2_1.", "Another structure of this formula, a measured one (COD 4030878) in space group Fd-3m, lies 52 meV per atom below the crystal."]}, "run_times": {"this_property": ["r²SCAN+SOC single point with band energies, 5 runs (22 atoms, 48 k-points): from 32 s (bands at 12 k-points) to 81 s (bands at 43 k-points) on 16 vCPUs (Intel Xeon), summing to 4.9 min.", "Gaussian-process model of a hybrid's correction to the bands, 3 runs: 1 to 2 s each on 4 vCPUs (AMD EPYC), summing to 5 s.", "HSE06+SOC single point with band energies, 5 runs (22 atoms, 36 k-points, bands at 6 k-points, light settings): 3.0 to 5.3 min each on 32 vCPUs (Intel Xeon), summing to 21 min.", "r²SCAN+SOC single point with band energies, 5 runs (22 atoms, 48 k-points): from 2.1 min to 2.6 min (both of those: bands at 65 k-points) on 16 vCPUs (Intel Xeon), summing to 12 min.", "BoltzTraP2, band interpolation and Boltzmann transport, 3 runs (22 atoms, 50 bands): from 1.7 min (231 irreducible k-points) to 2.2 min (413 irreducible k-points) on 4 vCPUs (AMD EPYC), summing to 5.9 min.", "Together these used 16 vCPU-hours."]}}